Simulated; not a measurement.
{"formula": "Ni2Se3", "space_group": "R-3c", "property": "relaxed structure and formation energy", "method": {"name": "r²SCAN", "program": "dft", "known_error": "On magnetic metals in our tests, it missed measured formation enthalpies by 0.08 eV per atom and volumes by 2% on average. Its competing phases and elements may have used any of our builds. Put on one zero, their energies agreed within 0.13 meV per atom in nine of ten, but about one magnetic run in fifty ended in another state."}, "notes": ["A learned potential took the relaxation's first steps, and DFT finished it. No distortion of lower symmetry was looked for, except any that an order of spins or orbitals brings, so the crystal may be unstable against one.", "The hull is built from a list of measured and predicted phases of these elements, in the same method. Most of those were relaxed by a learned potential and then loosely by DFT, which in a few left the potential's cell as it was.", "In our tests the cohesive energies of 22 transition metals missed by 0.4 eV per atom on average, and a compound carries its elements' errors in proportion.", "The states at the Fermi level are averaged over about 0.1 eV.", "The formation energy is relative to ferromagnetic fcc Ni and trigonal Se.", "Without a U, r²SCAN can turn an insulating sulfide or selenide with moments into a metal, as r²SCAN did GaV₄S₈ in our tests, though most such metals had no gap in HSE06 either."], "caution": "Some of these results are doubtful; see the notes after them.", "values": {"formation_energy_eV_per_atom": -0.302, "energy_above_hull_meV_per_atom": 53, "cohesive_energy_eV_per_atom": 3.68, "band_gap_eV": 0.0, "states_at_fermi_level_per_eV_per_atom": 0.49, "unenhanced_sommerfeld_coefficient_mJ_per_K2_per_mol_of_atoms": 1.16, "density_g_per_cm3": 6.78, "volume_Å3_per_atom": 17.35, "magnetic_order": "antiferromagnetic", "kind_of_order_is_decided_in_this_method": false, "net_moment_μB_per_formula_unit": 0.0, "dimensions_of_bonding": 3, "is_polar": false, "nearest_neighbours_Å": {"Ni–Se": 2.4}, "neighbours": {"Ni": "6 Se (3 at 2.40 and 3 at 2.44 Å) [NiSe₆ octahedron, angles 84 to 100°]", "Se": "4 Ni (2 at 2.40 and 2 at 2.44 Å)"}, "shortest_distances_of_other_pairs_Å": {"Ni–Ni": 3.12}, "lowest_mixture_of_other_formulas": [{"formula": "Ni3Se4", "space_group": "Fd-3m", "share_of_atoms": 0.7, "formation_energy_eV_per_atom": -0.368, "structure_is_from": "the Materials Project"}, {"formula": "NiSe2", "space_group": "Pa-3", "share_of_atoms": 0.3, "formation_energy_eV_per_atom": -0.325, "structure_is_from": "the Materials Project"}], "energy_above_that_mixture_meV_per_atom": 53}, "structure": {"cell": {"a": 6.12, "c": 16.05}, "sites": [["Ni", "12c", 0, 0, 0.1529], ["Se", "18e", 0.3065, 0, 0.25]], "relaxed_in": "r²SCAN", "before_relaxation": {"source": "a calculated one from the Open Quantum Materials Database", "space_group": "R-3c", "cell": {"a": 6.161, "c": 16.085}, "sites": [["Ni", "12c", 0, 0, 0.1509], ["Se", "18e", 0.3041, 0, 0.25]]}}, "notes_on_the_results": {"notes": ["Through its 6 Se, Ni shares a face with 1 Ni, edges with 3 Ni, and corners with 9 Ni (Ni–Se–Ni 121 to 133°).", "Another structure of this formula, one from OQMD in space group P-31c, lies 20 meV per atom below the crystal. That structure has a formation energy of −0.322 eV per atom and 17.6 Å³ per atom, and is listed with 20 atoms in its primitive cell. On its own mesh of k-points, that structure's gap is zero in r²SCAN (a full calculation may find another magnetic order, and a gap that differs by about 1 eV).", "The magnetic order is undecided, since the lowest states are too close to rank with confidence. DFT often gives a metal weak moments that the real one lacks, so this one's may not be real.", "In its magnetic order, a distortion strains the crystal by up to 0.3%, which is averaged out in the structure that is given."]}, "run_times": {"relaxation_and_ground_state": ["The learned potential PET-OMat, first guess at the structure, which DFT may not use (10 atoms): 12 s on 4 vCPUs (AMD EPYC).", "r²SCAN single point, 6 runs (10 atoms): from 10 s (320 k-points, light settings) to 37 s (320 k-points, spin-polarised, light settings) on 4 vCPUs (Intel Xeon), summing to 2.6 min.", "r²SCAN single point, 7 runs (spin-polarised): from 14 s (20 atoms, 160 k-points, light settings) to 72 s (20 atoms, 256 k-points) on 16 vCPUs, summing to 4.7 min.", "r²SCAN relaxation, 2 runs: 10 s (10 atoms, 6×6×6 k-mesh, 6 steps) and 98 s (20 atoms, 256 k-points, spin-polarised, 5 steps) on 16 vCPUs (Intel Xeon).", "r²SCAN single point with band energies (20 atoms, 256 k-points, bands at 176 k-points, spin-polarised): 2.0 min on 16 vCPUs (Intel Xeon).", "Together these used 2.5 vCPU-hours."]}}